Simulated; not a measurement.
{"formula": "FeCrF6", "space_group": "R-3", "property": "phonon spectrum", "method": {"name": "harmonic phonons by finite displacements in r²SCAN+U", "program": "The DFT code for the forces and phonopy 4.13 for the interpolation, with our own scripts for the force constants and sums", "known_error": "In our tests of r²SCAN on magnetic insulators, mostly with a U, the highest optical frequency at Γ, without any longitudinal shift, was typically 1% from the measured one and at worst 35% (17 crystals), and the entropy, which lacks the spins' part, up to 22% too low (4)."}, "notes": ["The force constants are from frozen waves at 4 distinct wavevectors, on a superlattice that is at least 9 Å across.", "The LO–TO splitting is from Born charges and ε∞ found by perturbation theory with PBEsol+U, on the crystal as relaxed in PBEsol+U, with a U of 2.8 eV on Cr and 3.5 eV on Fe, so the longitudinal modes and the highest frequency are less sure than the rest.", "The optical frequencies at Γ are without the shift of the longitudinal modes.", "On a superlattice under 10 Å across the displacements may be off by 5% or more, since it has few of the long waves on which they rest.", "The sums over the modes are given whether or not the crystal survives to each temperature, and leave out anharmonicity, thermal expansion and the spins' part.", "The forces are those of its calculated ferrimagnetic order at 0 K.", "An instability between the calculated wavevectors could be missed, as could a weak one to a uniform strain.", "The Debye temperature is that of a Debye spectrum with the same mean frequency, and can lie far from the usual one, which rests on the sound waves.", "The dispersion's lines are in the reciprocal axes of the conventional cell, and run from Γ up to the wave that doubles the primitive cell. A point with * is interpolated, which is least sure for the lowest branches, and can make a real mode imaginary. At ζ = 0 the longitudinal modes have their shift for that direction. On a superlattice under 10 Å across, a low mode with * can be off by half or more, as one was in our test of HfVGe.", "Wavevectors q are in the reciprocal axes of the conventional cell.", "The remaining notes are on the crystal's structure and ground state.", "In our tests on five chlorides and bromides, the gap in r²SCAN with a U was up to 1.5 eV too narrow. We have tested no fluoride, whose gap may be several eV too narrow.", "r²SCAN+U can choose the wrong magnetic order, or give one to a crystal that really has none."], "values": {"has_imaginary_modes": false, "highest_frequency_cm-1": 667, "optical_frequencies_at_gamma_cm-1": [139, 139, 188, 188, 221, 235, 244, 244, 246, 283, 311, 311, 405, 405, 410, 484, 484, 513, 520, 520, 631], "highest_longitudinal_frequency_at_gamma_cm-1": 667, "frequencies_at_zone_boundary_cm-1": {"q = (0, 1/2, 1)": [86, 87, 140, 144, 172, 177, 191, 204, 207, 223, 247, 252, 267, 268, 316, 418, 427, 456, 485, 515, 521, 528, 583, 612], "q = (1/2, 0, 1/2)": [110, 125, 132, 140, 152, 178, 189, 201, 229, 243, 257, 275, 313, 325, 329, 352, 370, 384, 505, 509, 512, 516, 639, 654], "q = (0, 0, 3/2)": [123, 123, 134, 134, 166, 185, 211, 211, 232, 232, 240, 244, 330, 330, 349, 349, 351, 372, 505, 505, 517, 517, 646, 664]}, "dispersion_cm-1": {"(ζ, 0, 0)": {"ζ = 0": [0, 0, 0, 139, 139, 188, 192, 221, 235, 244, 246, 272, 283, 311, 311, 405, 410, 419, 484, 484, 513, 520, 631, 660], "ζ = 3/8*": [92, 97, 124, 144, 149, 179, 190, 205, 222, 238, 264, 273, 280, 316, 331, 356, 400, 405, 499, 506, 511, 519, 635, 649], "ζ = 3/4*": [95, 117, 132, 144, 161, 185, 192, 212, 222, 239, 241, 255, 294, 319, 339, 356, 368, 430, 497, 504, 512, 527, 629, 649], "ζ = 9/8*": [94, 105, 132, 143, 149, 194, 200, 205, 229, 233, 242, 259, 307, 311, 329, 359, 391, 401, 497, 503, 516, 522, 637, 658], "ζ = 3/2": [86, 87, 140, 144, 172, 177, 191, 204, 207, 223, 247, 252, 267, 268, 316, 418, 427, 456, 485, 515, 521, 528, 583, 612]}, "(ζ, ζ, 0)": {"ζ = 0": [0, 0, 0, 139, 139, 188, 192, 221, 235, 244, 246, 272, 283, 311, 311, 405, 410, 419, 484, 484, 513, 520, 631, 660], "ζ = 1/6*": [65, 92, 97, 141, 145, 186, 192, 216, 221, 232, 258, 276, 284, 314, 336, 367, 377, 426, 493, 501, 511, 521, 635, 652], "ζ = 1/4*": [92, 119, 129, 147, 151, 175, 189, 197, 218, 242, 266, 268, 279, 325, 332, 342, 380, 434, 497, 504, 512, 522, 629, 644], "ζ = 1/3*": [113, 122, 131, 150, 157, 169, 186, 193, 216, 245, 250, 263, 277, 305, 314, 366, 407, 442, 498, 505, 513, 524, 615, 631], "ζ = 1/2": [86, 87, 140, 144, 172, 177, 191, 204, 207, 223, 247, 252, 267, 268, 316, 418, 427, 456, 485, 515, 521, 528, 583, 612]}, "(0, 0, ζ)": {"ζ = 0": [0, 0, 0, 139, 139, 188, 188, 230, 235, 244, 244, 278, 283, 311, 311, 405, 405, 416, 484, 484, 520, 520, 631, 667], "ζ = 3/8*": [42, 42, 56, 140, 140, 190, 190, 223, 234, 244, 244, 279, 288, 312, 312, 398, 398, 412, 488, 488, 520, 520, 633, 667], "ζ = 3/4*": [79, 79, 106, 143, 143, 194, 194, 211, 231, 243, 243, 270, 310, 315, 315, 380, 380, 401, 495, 495, 520, 520, 638, 666], "ζ = 9/8*": [107, 107, 141, 141, 145, 197, 204, 204, 232, 237, 237, 257, 322, 322, 334, 361, 361, 386, 502, 502, 518, 518, 644, 665], "ζ = 3/2": [123, 123, 134, 134, 166, 185, 211, 211, 232, 232, 240, 244, 330, 330, 349, 349, 351, 372, 505, 505, 517, 517, 646, 664]}}, "density_of_states": {"bin_width_cm-1": 40, "percent_of_modes": [0, 1, 6, 12, 10, 12, 10, 8, 4, 5, 6, 1, 13, 3, 0, 6, 2]}, "mean_frequency_cm-1": 316, "mean_frequency_by_element_cm-1": {"Fe": 278, "Cr": 339, "F": 318}, "debye_temperature_of_the_mean_frequency_K": 606, "widest_gap_cm-1": 55, "branch_groups": [{"branches": 18, "range_cm-1": [0, 456], "kinetic_energy_percent": {"F": 73, "Fe": 15, "Cr": 12}}, {"branches": 4, "range_cm-1": [484, 528], "kinetic_energy_percent": {"F": 79, "Cr": 18}}, {"branches": 2, "range_cm-1": [583, 667], "kinetic_energy_percent": {"F": 86}}], "zero_point_energy_meV_per_atom": 58.7, "vibrational_free_energy_meV_per_atom": {"50 K": 59, "100 K": 57, "200 K": 48, "298 K": 30, "600 K": -61, "1000 K": -239}, "vibrational_entropy_J_per_K_mol_atoms": {"50 K": 1.0, "100 K": 4.7, "200 K": 13.4, "298 K": 20.8, "600 K": 36.2, "1000 K": 48.5}, "isochoric_heat_capacity_J_per_K_mol_atoms": {"50 K": 2.7, "100 K": 8.6, "200 K": 16.5, "298 K": 20.2, "600 K": 23.5, "1000 K": 24.4}, "isochoric_specific_heat_at_298_K_J_per_g_K": 0.727, "mean_on_site_force_constant_N_per_m": {"Fe": 318, "Cr": 437, "F": 143}, "rms_displacement_along_one_axis_at_298_K_Å": {"Fe": 0.071, "Cr": 0.068, "F": 0.1}, "rms_displacement_along_one_axis_at_0_K_Å": {"Fe": 0.039, "Cr": 0.038, "F": 0.061}, "rms_displacement_by_axis_at_298_K_Å": {"Fe": {"c": 0.068, "perpendicular to c": 0.072}, "Cr": {"c": 0.066, "perpendicular to c": 0.069}, "F": {"c": 0.103, "perpendicular to c": 0.098}}}, "structure": {"cell": {"a": 5, "c": 13.369}, "sites": [["Fe", "3a", 0, 0, 0], ["Cr", "3b", 0, 0, 0.5], ["F", "18f", 0.0035, 0.3796, 0.2494]], "relaxed_in": "r²SCAN+U (U = 2.5 eV on Fe and 1 eV on Cr)", "starting_structure": "a calculated one from the Alexandria database"}, "ground_state": {"method": "r²SCAN+U", "program": "dft", "energy_above_hull_meV_per_atom": 3, "magnetic_order": "ferrimagnetic"}, "notes_on_the_results": {"notes": ["The zone's boundary is listed only where a wave doubles the cell. The softest mode there has 44% of its kinetic energy on F, 29% on Fe and 27% on Cr. F moves furthest."]}, "run_times": {"this_property": ["r²SCAN+U single point, 43 runs (spin-polarised): from 10 s (8 atoms, 288 k-points) to 39 s (16 atoms, 144 k-points) on 16 vCPUs, summing to 18 min.", "PBEsol+U single point, 2 runs (8 atoms, spin-polarised): 7 s (98 k-points) and 14 s (432 k-points) on 4 vCPUs (AMD EPYC).", "PBEsol+U relaxation (8 atoms, 98 k-points, spin-polarised, 6 steps): 14 s on 4 vCPUs (AMD EPYC).", "PBEsol+U single point with band energies, 2 runs (8 atoms, 432 k-points, spin-polarised): 15 s (bands at 37 k-points) and 20 s (bands at 92 k-points) on 4 vCPUs (AMD EPYC).", "PBEsol+U DFPT permittivity and Born charges with their ground state (8 atoms, 162 k-points, further k-points of its own for the field's response, spin-polarised): 9 s on 16 vCPUs (AMD EPYC).", "phonopy, phonon spectrum and thermal properties from given force constants (8 atoms): 3 s on 4 vCPUs (AMD EPYC).", "phonopy, phonon density of states from given force constants (8 atoms): 2 s on 4 vCPUs (AMD EPYC).", "phonopy, phonon dispersion from given force constants (8 atoms): 2 s on 4 vCPUs (AMD EPYC).", "Together these used 4.9 vCPU-hours."]}}